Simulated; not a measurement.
{"property": "core-level binding energies and their shifts (XPS)", "surface": "bare W(110)", "species": "Ru(dmbd)(CO)3 (tricarbonyl(2,3-dimethylbutadiene)ruthenium), adsorbed whole. Its Ru is bonded to 1 W of the surface; 3 of its C are each bonded to 3 W of the surface; 2 of its O are each bonded to 2 W of the surface; 1 of its O is bonded to 1 W of the surface.", "structure_from": "r²SCAN+rVV10 in our DFT code relaxed it, after a search with a learned potential. It's the lowest structure found in which the adsorbate stays whole, but the search also met a lower product of a reaction. In that functional it lies at -5.74 eV from the clean slab and the free adsorbate.", "series": ["Core levels after adsorption of compounds of Ru on bare W(110), changing the ligands", "Core levels after adsorption of Ru(dmbd)(CO)3 on the close-packed faces of bare metals, changing the metal", "Core levels after adsorption of Ru(dmbd)(CO)3 on the metals, nitrides and oxides that meet in selective deposition, changing the surface"], "slab": "The slab was cut from the bulk crystal, with 4 atomic layers. The lowest 2 are held at the bulk's places. Here its cell has 64 W, Ru, 9 C, 10 H and 3 O in all, on 1.13 nm², which makes 0.88 of the added species per nm².", "definition": "A binding energy is the energy that takes one electron out of that atom's core shell, with the other electrons relaxed and the nuclei held, as in the main line of an X-ray photoelectron spectrum (XPS). It counts from the Fermi level. For a shift from a gas, the clean face's work function is added. A shift is this line less the other, so that a positive one is a higher binding energy. Its initial-state part is the change in the depth of the shell's Kohn–Sham level without a hole, and its final-state part is the rest, which is negative where the hole is better screened. Satellites, multiplets and vibrations are left out.", "method": "Plane-wave PAW DFT in VASP 6.6.1, in r²SCAN, RPBE and PBEsol, all on that one structure, with a cutoff of 450 eV, real-space projectors, Gaussian smearing of 0.15 eV, a Γ-centred 3×3 mesh, and the Coulomb kernel cut off across the vacuum. The PAW files are W_sv_GW, Ru, C, H and O. Each energy is the difference of two self-consistent total energies, with and without the hole (ΔSCF). The hole is spherical and has no spin, and the rest of the core is frozen. The runs have no spin. The electron goes to the Fermi level. Our own classical correction, for a charge and its mirror image with the calculated dipole, takes out the repulsion of the hole's periodic images. Charges are Bader's, from critic2, and count the hole's own. They're only a rough guide to a shift, since a hole makes its atom's basin swell, and the border between two atoms of one element moves easily. So a species' gain of Bader electrons overstates what the hole draws from the slab, most of all where its atom is bonded to the surface. A bond here is a distance within about 0.4 Å of the sum of two covalent radii.", "scale": "The calculation gives only differences, so each functional is made to match one measured line of each element, which no shift depends on: Ru 3d5/2 at 280 eV from the Fermi level in ruthenium (as given by the X-Ray Data Booklet); O 1s at 539.9 eV in H2O gas (as given by Ozaki et al., 2016); C 1s at 290.84 eV in CH4 gas (as given by Wang and Chong, 2025); W 4f7/2 at 31.4 eV from the Fermi level in tungsten (as given by the X-Ray Data Booklet).", "known_errors": "Our lab check was on faces of metals, clean and with atoms or small molecules. r²SCAN missed 19 measured shifts of the substrate's own top atoms by 0.07 eV on average, or 20% of their mean size (RPBE by 0.06 eV and PBEsol by 0.06 eV), and by 0.1 at most, and had the right sign in 15 of the 15 of 0.2 eV or more. It missed 34 binding energies by 0.20 eV on average, or 0.05% (RPBE by 0.26 eV and PBEsol by 0.27 eV), and by 0.7 at most. In a change of those from one species or surface to another it missed by 0.29 eV, or 23% of the changes' mean size. That met our own marks. It had no case like this one, with such a species on this sort of substrate, so these values' errors may be larger. A transition metal's own line in a compound is less sure: r²SCAN missed 6 measured shifts of Ti, Cr, Fe and Co between gases by 0.45 eV on average, or 18% (HSE06 by 0.30 eV). The scale of Ru is set in a metallic crystal, and carries over to other materials less well. On such scales r²SCAN's binding energies of gases were off from measurements by -0.1 to +0.1 eV for Sn, -1.2 to -0.3 eV for Ti, -1.1 to -0.3 eV for Cr, +0.3 to +0.4 eV for Fe and +0.2 to +0.9 eV for Co (at most 0.3%), and no other element was tested. A distance between such a line and another element's has that error too, and shifts between like compounds should be surer. On the molecules by which we chose the PAW files, r²SCAN's shifts differed on average from those of all-electron PySCF, whose whole core relaxes, by 0.34 eV for Ru (5%; 3 molecules; 0.07 eV in the final-state part alone), 0.03 eV for O (2%; 8 molecules; 0.05 eV in the final-state part alone), 0.05 eV for C (1%; 10 molecules; 0.03 eV in the final-state part alone) and 0.07 eV for W (1%; 4 molecules; 0.03 eV in the final-state part alone). In tests on Al, Cu or Ru, a line moved by 0.02 eV on average and 0.07 at most with the holes twice as far apart, at the same coverage (6 holes, in PBEsol); by 0.01 eV on average and 0.02 at most with a finer k-mesh (6 holes, in PBEsol); by 0.04 eV on average and 0.14 at most with a cutoff of 600 eV and exact projectors (6 holes, in r²SCAN). At the top of a tall species the holes' distance moved one by 0.11 eV. No thicker slab of a metal was tested. No shift of a surface species from a free molecule was checked against measurements, and such a one also has the error of the face's vacuum level. The lines are for this coverage, and include the field of the species in the other cells. In three PBEsol tests outside metals, a quarter of the coverage moved a line by 0.14 to 0.37 eV, or 14 to 27% of the species' change to the vacuum level. A line also depends on its structure: bonds 0.02 Å shorter moved one molecule's Hf 4f by 0.22 eV.", "substrate": {"about": "Its own lines are of a hole in a supercell of 64 atoms of the bulk crystal, at the slab's calculated lattice. The scales' crystals have lattices of their own, so even a pure metal's line can differ a little from the one that sets its scale.", "binding_energy_eV": {"W 4f7/2": {"r²SCAN": 31.39, "RPBE": 31.39, "PBEsol": 31.39}}, "clean_face's_work_function_eV": {"r²SCAN": 4.92, "RPBE": 4.68, "PBEsol": 4.92}, "work_function_with_the_species_in_r²SCAN_eV": 4.03}, "lines": [{"line": "Ru 3d5/2", "atom": "Ru1", "which_is": "Ru in Ru(dmbd)(CO)3, bonded to 7 C, and to W of the surface", "atoms_like_it_with_itself": 1, "bond_lengths_ang": {"C": "1.99 to 2.23", "surface W": [2.73]}, "height_over_the_clean_face's_outermost_heavy_atom_ang": 2.3, "binding_energy_eV": {"r²SCAN": 280.78, "RPBE": 280.72, "PBEsol": 280.65}, "shifts": [{"from": "free Ru(dmbd)(CO)3's Ru bonded to 7 C", "eV": {"r²SCAN": -1.71, "RPBE": -1.8, "PBEsol": -1.65}, "initial-state_part_in_r²SCAN_eV": 0.79, "final-state_part_in_r²SCAN_eV": -2.5}], "in_r²SCAN": {"bader_charge_without_and_with_the_hole_e": [0.61, 0.22], "species'_gain_of_bader_electrons_with_the_hole": 0.95, "correction_for_the_hole's_images_already_included_eV": 0.0}}, {"line": "O 1s", "atom": "O2", "which_is": "O in Ru(dmbd)(CO)3, bonded to C, and to 2 W of the surface", "atoms_like_it_with_itself": 2, "bond_lengths_ang": {"C": [1.36], "surface W": [2.13, 2.3]}, "height_over_the_clean_face's_outermost_heavy_atom_ang": 1.7, "binding_energy_eV": {"r²SCAN": 531.38, "RPBE": 531.43, "PBEsol": 531.61}, "shifts": [{"from": "free Ru(dmbd)(CO)3's O bonded to C", "eV": {"r²SCAN": -2.87, "RPBE": -2.86, "PBEsol": -2.65}, "initial-state_part_in_r²SCAN_eV": 0.19, "final-state_part_in_r²SCAN_eV": -3.06}], "in_r²SCAN": {"bader_charge_without_and_with_the_hole_e": [-1.15, -0.76], "species'_gain_of_bader_electrons_with_the_hole": 0.79, "correction_for_the_hole's_images_already_included_eV": 0.0}}, {"line": "C 1s", "atom": "C3", "which_is": "C in Ru(dmbd)(CO)3, bonded to O and Ru, and to 3 W of the surface", "atoms_like_it_with_itself": 3, "bond_lengths_ang": {"O": [1.37], "Ru": [2.01], "surface W": [2.16, 2.21, 2.3]}, "height_over_the_clean_face's_outermost_heavy_atom_ang": 1.4, "binding_energy_eV": {"r²SCAN": 284.73, "RPBE": 284.79, "PBEsol": 285.01}, "shifts": [{"from": "free Ru(dmbd)(CO)3's C bonded to O and Ru", "eV": {"r²SCAN": -3.36, "RPBE": -3.22, "PBEsol": -3.08}, "initial-state_part_in_r²SCAN_eV": 0.09, "final-state_part_in_r²SCAN_eV": -3.45}], "in_r²SCAN": {"bader_charge_without_and_with_the_hole_e": [-0.21, -0.72], "species'_gain_of_bader_electrons_with_the_hole": 1.02, "range_of_the_like_atoms'_initial-state_shifts_from_this_one_eV": [0.0, 0.09], "correction_for_the_hole's_images_already_included_eV": 0.0}}, {"line": "O 1s", "atom": "O4", "which_is": "O in Ru(dmbd)(CO)3, bonded to C, and to W of the surface", "atoms_like_it_with_itself": 1, "bond_lengths_ang": {"C": [1.28], "surface W": [2.14]}, "height_over_the_clean_face's_outermost_heavy_atom_ang": 2.2, "binding_energy_eV": {"r²SCAN": 530.74, "RPBE": 530.77, "PBEsol": 530.93}, "shifts": [{"from": "free Ru(dmbd)(CO)3's O bonded to C", "eV": {"r²SCAN": -3.52, "RPBE": -3.54, "PBEsol": -3.34}, "initial-state_part_in_r²SCAN_eV": -0.52, "final-state_part_in_r²SCAN_eV": -3.0}], "in_r²SCAN": {"bader_charge_without_and_with_the_hole_e": [-1.16, -0.77], "species'_gain_of_bader_electrons_with_the_hole": 0.84, "correction_for_the_hole's_images_already_included_eV": 0.0}}, {"line": "C 1s", "atom": "C5", "which_is": "C in Ru(dmbd)(CO)3, bonded to 2 H, C and Ru", "atoms_like_it_with_itself": 2, "bond_lengths_ang": {"H": [1.08, 1.08], "C": [1.42], "Ru": [2.22]}, "height_over_the_clean_face's_outermost_heavy_atom_ang": 3.8, "binding_energy_eV": {"r²SCAN": 283.68, "RPBE": 283.74, "PBEsol": 283.81}, "shifts": [{"from": "free Ru(dmbd)(CO)3's C bonded to 2 H, C and Ru", "eV": {"r²SCAN": -1.23, "RPBE": -1.34, "PBEsol": -1.23}, "initial-state_part_in_r²SCAN_eV": 0.84, "final-state_part_in_r²SCAN_eV": -2.07}], "in_r²SCAN": {"bader_charge_without_and_with_the_hole_e": [-0.17, -1.2], "species'_gain_of_bader_electrons_with_the_hole": 0.81, "range_of_the_like_atoms'_initial-state_shifts_from_this_one_eV": [0.0, 0.07], "correction_for_the_hole's_images_already_included_eV": -0.02}}, {"line": "C 1s", "atom": "C6", "which_is": "C in Ru(dmbd)(CO)3, bonded to 3 C and Ru", "atoms_like_it_with_itself": 2, "bond_lengths_ang": {"C": [1.42, 1.44, 1.5], "Ru": [2.22]}, "height_over_the_clean_face's_outermost_heavy_atom_ang": 4.3, "doubt": "The hole draws much of an electron from the slab, although it lies over 4 Å above the surface. That state may be weak in a spectrum, whose main line would then lie higher.", "binding_energy_eV": {"r²SCAN": 284.96, "RPBE": 284.96, "PBEsol": 285.08}, "shifts": [{"from": "free Ru(dmbd)(CO)3's C bonded to 3 C and Ru", "eV": {"r²SCAN": -1.15, "RPBE": -1.25, "PBEsol": -1.14}, "initial-state_part_in_r²SCAN_eV": 0.78, "final-state_part_in_r²SCAN_eV": -1.93}], "in_r²SCAN": {"bader_charge_without_and_with_the_hole_e": [-0.09, -1.2], "species'_gain_of_bader_electrons_with_the_hole": 0.81, "correction_for_the_hole's_images_already_included_eV": -0.05}}, {"line": "C 1s", "atom": "C7", "which_is": "C in Ru(dmbd)(CO)3, bonded to 3 H and C", "atoms_like_it_with_itself": 2, "bond_lengths_ang": {"H": [1.09, 1.09, 1.09], "C": [1.5]}, "height_over_the_clean_face's_outermost_heavy_atom_ang": 4.8, "doubt": "The hole draws much of an electron from the slab, although it lies over 4 Å above the surface. That state may be weak in a spectrum, whose main line would then lie higher.", "binding_energy_eV": {"r²SCAN": 285.05, "RPBE": 285.1, "PBEsol": 285.04}, "shifts": [{"from": "free Ru(dmbd)(CO)3's C bonded to 3 H and C", "eV": {"r²SCAN": -0.96, "RPBE": -1.04, "PBEsol": -0.95}, "initial-state_part_in_r²SCAN_eV": 0.53, "final-state_part_in_r²SCAN_eV": -1.49}], "in_r²SCAN": {"bader_charge_without_and_with_the_hole_e": [0.02, -1.14], "species'_gain_of_bader_electrons_with_the_hole": 0.71, "correction_for_the_hole's_images_already_included_eV": -0.17}}, {"line": "W 4f7/2", "atom": "W8", "which_is": "surface W bonded to 10 W, and to 2 C and Ru of the species", "atoms_like_it_with_itself": 1, "bond_lengths_ang": {"W": "2.65 to 3.22", "species C": [2.16, 2.2], "species Ru": [2.73]}, "height_over_the_clean_face's_outermost_heavy_atom_ang": -0.1, "binding_energy_eV": {"r²SCAN": 30.91, "RPBE": 30.94, "PBEsol": 30.94}, "shifts": [{"from": "the substrate's own line", "eV": {"r²SCAN": -0.48, "RPBE": -0.45, "PBEsol": -0.45}, "initial-state_part_in_r²SCAN_eV": -0.4, "final-state_part_in_r²SCAN_eV": -0.08}], "in_r²SCAN": {"bader_charge_without_and_with_the_hole_e": [0.36, -0.23], "correction_for_the_hole's_images_already_included_eV": 0.0}}, {"line": "W 4f7/2", "atom": "W9", "which_is": "surface W bonded to 10 W, and to O and C of the species", "atoms_like_it_with_itself": 3, "bond_lengths_ang": {"W": "2.68 to 3.22", "species O": [2.15], "species C": [2.21]}, "height_over_the_clean_face's_outermost_heavy_atom_ang": 0.0, "binding_energy_eV": {"r²SCAN": 31.38, "RPBE": 31.37, "PBEsol": 31.38}, "shifts": [{"from": "the substrate's own line", "eV": {"r²SCAN": -0.01, "RPBE": -0.02, "PBEsol": -0.01}, "initial-state_part_in_r²SCAN_eV": 0.09, "final-state_part_in_r²SCAN_eV": -0.1}], "in_r²SCAN": {"bader_charge_without_and_with_the_hole_e": [0.33, -0.24], "range_of_the_like_atoms'_initial-state_shifts_from_this_one_eV": [-0.06, 0.06], "correction_for_the_hole's_images_already_included_eV": 0.0}}, {"line": "W 4f7/2", "atom": "W10", "which_is": "surface W bonded to 10 W, and to 2 C of the species", "atoms_like_it_with_itself": 2, "bond_lengths_ang": {"W": "2.73 to 3.26", "species C": [2.21, 2.3]}, "height_over_the_clean_face's_outermost_heavy_atom_ang": 0.2, "binding_energy_eV": {"r²SCAN": 31.51, "RPBE": 31.49, "PBEsol": 31.48}, "shifts": [{"from": "the substrate's own line", "eV": {"r²SCAN": 0.12, "RPBE": 0.09, "PBEsol": 0.09}, "initial-state_part_in_r²SCAN_eV": 0.27, "final-state_part_in_r²SCAN_eV": -0.15}], "in_r²SCAN": {"bader_charge_without_and_with_the_hole_e": [0.51, -0.06], "correction_for_the_hole's_images_already_included_eV": 0.0}}, {"line": "W 4f7/2", "atom": "W11", "which_is": "surface W bonded to 10 W, and to O of the species", "atoms_like_it_with_itself": 2, "bond_lengths_ang": {"W": "2.69 to 3.24", "species O": [2.26]}, "height_over_the_clean_face's_outermost_heavy_atom_ang": 0.1, "binding_energy_eV": {"r²SCAN": 31.35, "RPBE": 31.35, "PBEsol": 31.37}, "shifts": [{"from": "the substrate's own line", "eV": {"r²SCAN": -0.04, "RPBE": -0.04, "PBEsol": -0.03}, "initial-state_part_in_r²SCAN_eV": 0.14, "final-state_part_in_r²SCAN_eV": -0.18}], "in_r²SCAN": {"bader_charge_without_and_with_the_hole_e": [0.21, -0.34], "correction_for_the_hole's_images_already_included_eV": 0.0}}], "agreement_of_the_functionals": {"shifts_whose_sign_they_agree_on": 8, "shifts_whose_sign_they_disagree_on": 0, "other_shifts_within_0.1_eV_of_zero_in_one_or_more": 3, "their_mean_span": "0.11 eV, or 8% of the shifts' mean size"}, "clean_face's_top_atoms'_binding_energies_in_r²SCAN_eV": ["W bonded to 10 W, 0.0 Å deep: 31.16", "W bonded to 14 W, 2.2 Å deep: 31.40"], "structure": {"about": "In Å, with z along the outward normal. The atoms with lines are numbered, and the rest of the species and the slab's nearest atoms follow.", "cell_ang": [[10.951, 0.0, 0.0], [-3.65, 10.325, 0.0], [0.0, 0.0, 23.0]], "atoms": ["Ru1 0.00 0.00 0.00", "O2 0.29 -3.01 -0.57", "C3 1.64 0.70 -0.93", "O4 -2.48 1.77 -0.13", "C5 1.30 -0.98 1.50", "C6 0.96 0.31 1.98", "C7 -0.94 1.94 2.53", "W8 1.03 -0.74 -2.41", "W9 2.82 1.94 -2.32", "W10 0.08 1.91 -2.12", "W11 3.75 -0.68 -2.22", "C 2.00 1.35 2.28", "C -0.45 0.59 2.10", "C -1.34 -0.45 1.72", "H 2.33 -1.15 1.21", "H 0.77 -1.87 1.82", "H 2.96 1.06 1.87", "H 1.74 2.33 1.90", "H 2.10 1.44 3.37", "H -0.36 2.76 2.10", "H -0.87 2.02 3.62", "H -1.98 2.07 2.24", "H -2.39 -0.18 1.61", "H -1.14 -1.48 1.97", "O 2.96 0.68 -0.59", "C -1.43 1.27 -0.65", "C -0.17 -1.77 -0.89", "W -0.90 -3.32 -2.31", "W -2.73 1.90 -2.25", "W -1.77 -0.76 -2.16", "W 1.86 -3.32 -2.22", "W 1.90 0.62 -4.51", "W 0.03 -2.02 -4.51", "W 3.72 3.19 -4.51", "W 1.87 4.46 -2.34", "W 4.56 -3.24 -2.30", "W 6.45 -0.69 -2.33", "W 5.55 1.89 -2.35", "W -0.87 4.46 -2.33", "W 4.62 0.60 -4.47", "W 2.80 -2.00 -4.47", "W -0.85 0.59 -4.43", "W 0.98 3.18 -4.49", "W 4.62 4.46 -2.36", "W 5.52 -1.99 -4.47", "W -1.74 3.16 -4.47", "W -3.59 4.44 -2.35"]}, "run_times": ["the ground state of a slab in VASP, in PBEsol and then RPBE and then r²SCAN (87 atoms): 4,684 s on 16 vCPUs (AMD EPYC).", "a core hole of a slab in VASP, in PBEsol and then RPBE and then r²SCAN, 11 runs (87 atoms): 3,191 to 10,666 s each on 16 vCPUs (AMD EPYC, Intel Xeon)."]}